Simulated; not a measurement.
{"formula": "ScNi2B2", "space_group": "I4/mmm", "property": "magnetocrystalline anisotropy and orbital moments", "method": {"name": "r²SCAN with spin–orbit coupling, in the projected form, by second variation, summed by tetrahedra", "program": "dft", "known_error": "On 20 ferromagnetic metals in our tests, given their measured structures and orders, it had the measured easy direction for 16 and the anisotropy constant within a factor of two for 10, but another order can reverse its sign. r²SCAN has no unique form for spins that can tilt. On 60 random magnets with small cells, in the DFT code but with smearing, older PAW data and coarser k-meshes, the spin–orbit part in its multicollinear form, which we trust less, differed from the projected form's by a median of 21%, and had the other sign for 6. In the projected form, second variation came within 10% of self-consistent runs for 56 of the 58 of those that had both."}, "notes": ["The anisotropy is for 0 K, and includes the dipolar energy. We haven't tested the orbital moments against measurements."], "caution": "The crystal's structure or ground state is in some doubt; see the notes after the results.", "values": {"anisotropy_constant_MJ_per_m3": -0.055, "anisotropy_energy_meV_per_magnetic_atom": -0.0087, "easy_plane_at_right_angles_to": "c", "direction_is_clear_of_the_k_point_error": true, "spin_magnetisation_T": 0.07, "orbital_moments_μB": {"spins along c": {"Ni": 0.005}, "spins along a": {"Ni": 0.004}}}, "structure": {"cell": {"a": 3.43, "c": 8.587}, "sites": [["Sc", "2a", 0, 0, 0], ["Ni", "4d", 0, 0.5, 0.25], ["B", "4e", 0, 0, 0.3945]], "relaxed_in": "r²SCAN", "starting_structure": "a calculated one from the Alexandria database"}, "ground_state": {"method": "r²SCAN", "program": "dft", "energy_above_hull_meV_per_atom": 17, "magnetic_order": "ferromagnetic", "kind_of_order_is_decided_in_this_method": false}, "notes_on_the_results": {"notes": ["Spin–orbit coupling is added to the collinear state by second variation. In r²SCAN the spin moments within atomic spheres are Ni 0.14 μB.", "The spins lie in the plane at right angles to c. Along c they cost 0.0087 meV per magnetic atom more, so K = −0.055 MJ/m³, to within about 0.006 from the k-points and how they are summed.", "In meV per magnetic atom, the energy along a less that along c is made of −0.0091 from spin–orbit coupling in second variation with smearing, +0.0005 from removing the smearing and −0.0001 from the dipolar fields between the atoms (without a sample's shape). Half the change in each element's spin–orbit energy is Sc −0.0004, Ni −0.0087, B +0.0000. That splits what two elements cause together equally between them, and would add up to the first part if second order were exact.", "Orbital moments are means over a site's atoms, projected on orthogonalised (Löwdin) atomic orbitals, in second variation, and positive where parallel to the atom's spin.", "The anisotropy field 2|K|/M would be 1.86 T, but no field, magnetic hardness or energy product is given as a value where μ₀M is under 0.2 T.", "The dipolar part is summed over the spin density of the run without spin–orbit coupling. It leaves out each atom's field on itself, taking an atom to be all the points that lie nearest to it.", "In its projected form, r²SCAN sees the spin density only along the direction that is being tested, so a tilt of the spins away from that direction has no exchange field.", "The finest k-mesh has 6,912 points. The directions' energies are summed on it by tetrahedra, which have no smearing but converge more slowly with the k-mesh. The density, the spin and orbital moments and the elements' shares have a Gaussian smearing of 0.1 eV. The PAW data and the cutoff, of 528 eV, are the defaults of the DFT code.", "The remaining notes are on the crystal's structure and ground state.", "The magnetic order is undecided, since the lowest states are too close to rank with confidence. DFT often gives a metal weak moments that the real one lacks, so this one's may not be real."]}, "run_times": {"this_property": ["r²SCAN single point (5 atoms, 864 k-points, spin-polarised): 26 s on 4 vCPUs (Intel Xeon).", "NumPy and SciPy, dipolar sum over the spin density: 6 s on 4 vCPUs (Intel Xeon).", "r²SCAN single point with force-theorem magnetic anisotropy, continued from the converged state (5 atoms, 864 k-points, 6,912-point k-mesh for the non-self-consistent bands, spin-polarised): 2.8 min on 4 vCPUs (Intel Xeon).", "Together these used 13 vCPU-minutes."]}}